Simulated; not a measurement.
{"material": "amorphous SiO₂/largely crystalline HfO₂ with an oxide layer of 50% Al and 50% P", "family": "dipole layers between amorphous silica and largely crystalline hafnia", "design": {"dopant": "P", "codopant": "Al", "share": 50}, "added_cations_1e14_per_cm2": {"Al": 3.63, "P": 3.63}, "method": "Learned potentials made this structure. NEP89 quenched the two films, and PET-MAD relaxed them, and then, with every mass set to 25 u, melted the middle of the stack at 5000 K, held it at 3200 K for 4.5 ps, cooled it to 1400 K in 9 ps and then to 100 K, and relaxed it. r²SCAN at 500 eV (PAW, Γ point, dipole correction) then relaxed it for up to 12 steps, towards 0.12 eV/Å. Atoms tagged 0 stayed where the potentials put them, and those tagged 2 moved as one body. The undoped stacks' and crystalline oxides' values were calculated beforehand in the DFT code, with the same PAW files. A threshold shift is the vacuum step of a blank, which is the same stack with a layer of HfO₂, less this stack's. In trials with P alone, no chain of bonds joined the silica to the hafnia in 3 of 16 cells. The shift of such a cell is that of two separate faces with the oxide between them, and not of a bonded gate stack.", "check_against_measurements": "This method missed its check: for six elements, differences between mean shifts were 0.32 V off, where 0.25 was allowed and predicting no change gives 0.44. That supports a large change's direction, and not its size. The other quantities are unchecked. Measured with Al alone, in other stacks: +40 mV for each 10¹⁴/cm² (Suarez-Segovia et al., IEEE Electron Device Letters), and +0.12 V for 0.56 nm of its oxide (Zheng et al., IEEE Transactions on Electron Devices, 2022). No measured shift was compared for P.", "limits": "There is no silicon channel, gate metal or fixed charge, and the layer was put at the interface by hand. The potentials have no explicit long-range electrostatics. PET-MAD's energies favour large dipoles more than r²SCAN's do, so it probably exaggerates differences between layers. The slab's free faces can set its gap. The melt's height is fixed by an assumed volume for each oxide, which the added thickness mostly repeats.", "note": "This is one small glass. Its step scatters from glass to glass by 0.6 to 1.2 V, depending on the layer, so only the mean of many is a prediction. A state's shares are as the DFT code divides it among the atoms, and another division would give other shares.", "zero_of_the_shifts": "The blank only adds HfO₂ to HfO₂, which should shift nothing, yet its vacuum step lies 0.26 ± 0.05 V from that of the stack with no layer, for an unknown cause. So the zero of these shifts is unsure by about that much, and those from the blank were mostly more negative than the measured ones. This layer's mean shift is negative from the blank and positive from the stack with no layer, so the calculation doesn't show which way it moves a threshold.", "threshold_shift_of_all_cells_V": {"mean": -0.025, "standard_error": 0.11, "cells": 124, "mean_from_the_stack_with_no_layer": 0.246}, "r2SCAN": {"vacuum_step_hafnia_less_silica_eV": -0.821, "slab_gap_eV": 4.255, "highest_filled_state_shares": {"O": 0.95, "Si": 0.0, "Hf": 0.04, "P": 0.0, "Al": 0.01}, "lowest_empty_state_shares": {"O": 0.39, "Si": 0.0, "Hf": 0.61, "P": 0.0, "Al": 0.0}, "threshold_shift_V": -0.86, "largest_force_left_eV_per_angstrom": 0.482, "dopants": {"Al": {"effective_coordination_number": 4.61, "oxygen_bond_angstrom": 1.832, "share_of_its_oxygens_on_Si": 0.12, "share_of_its_oxygens_on_Hf": 0.88}, "P": {"effective_coordination_number": 3.98, "oxygen_bond_angstrom": 1.538, "share_of_its_oxygens_on_Si": 0.12, "share_of_its_oxygens_on_Hf": 0.75}}, "Si_O_Si_bridges": 44, "oxygens_on_one_Si": 8, "O_O_bonds": 0}, "structure_from_the_learned_potentials": {"cell_angstrom": [10.5, 10.5, 30.0], "elements": "O O Si O O Si O Si Si O O O Si O O O O O O O O O O Si O O O O O Si Si O Si Si O O O O Si O O O O Si Si O Si Si Si O O Si Si O Si O O O Si O O O Si O Si O O Si O O O Si O O Hf O O O Hf O Hf O O O O O O Hf O O Hf O O O O O Hf O Hf O Hf O Hf O Hf Hf O Hf Hf Hf O Hf O O Hf O O Hf O Hf O Hf O O O O O O O O Hf Hf O Hf O O O O Hf O Hf O O O O O P Al O O O O Al P O O O O O O O Al P Al P O O O", "tags": "101110010000011110111100011001100101111000100010100000101101001000011010121221211211122112111121122211222212222121212122112212211112111222211212111111111111111111111111", "positions_angstrom": [[6.739, 7.574, 11.579], [4.267, 9.809, 8.968], [1.589, 0.831, 11.911], [8.922, 1.576, 18.481], [2.371, 1.981, 12.756], [1.011, 0.326, 6.921], [6.202, 9.382, 7.048], [7.483, 0.149, 12.105], [4.406, 6.244, 7.389], [1.91, 1.123, 5.819], [3.037, 5.492, 7.78], [6.726, 3.792, 5.36], [10.164, 8.204, 6.808], [0.997, 6.329, 10.21], [8.555, 0.936, 13.073], [2.49, 0.532, 10.625], [8.598, 3.166, 11.691], [7.624, 4.59, 7.778], [2.308, 8.528, 10.21], [6.338, 9.816, 12.89], [2.98, 1.805, 16.554], [0.128, 1.404, 11.498], [8.337, 10.475, 8.038], [10.288, 6.881, 9.349], [7.386, 8.302, 9.087], [2.109, 4.025, 9.564], [8.308, 9.618, 11.165], [5.408, 3.419, 7.642], [9.9, 5.67, 8.344], [2.925, 7.718, 11.481], [5.698, 8.326, 12.593], [10.489, 1.35, 7.626], [3.357, 1.663, 6.346], [2.015, 5.192, 10.672], [8.288, 2.269, 6.706], [1.496, 4.394, 11.947], [3.261, 6.158, 11.125], [3.884, 5.879, 16.011], [7.904, 8.146, 10.605], [9.252, 4.658, 5.856], [2.946, 2.609, 7.627], [0.332, 9.541, 6.195], [4.26, 8.527, 11.858], [2.288, 4.052, 7.955], [7.985, 3.82, 6.388], [8.599, 2.178, 9.342], [7.6, 2.607, 10.534], [4.647, 9.438, 7.427], [2.73, 9.914, 9.483], [0.233, 6.815, 6.173], [1.908, 10.267, 8.145], [6.268, 4.406, 8.631], [8.918, 1.454, 7.944], [4.84, 5.424, 6.024], [1.625, 3.354, 13.14], [10.433, 8.205, 8.422], [1.831, 7.712, 12.748], [6.541, 3.746, 10.072], [7.622, 9.087, 7.701], [9.169, 7.158, 10.494], [4.16, 0.255, 6.574], [5.475, 5.844, 8.598], [9.522, 2.103, 12.482], [4.175, 7.852, 7.18], [10.364, 5.351, 6.811], [8.543, 8.26, 6.648], [1.026, 4.237, 6.954], [2.995, 5.236, 17.196], [5.364, 7.477, 13.901], [4.233, 2.712, 5.43], [6.829, 1.313, 11.15], [5.255, 3.833, 6.045], [8.012, 0.682, 20.884], [6.74, 0.732, 24.58], [7.71, 2.309, 19.808], [6.743, 4.232, 24.59], [1.489, 0.73, 24.58], [5.867, 0.691, 16.206], [2.784, 9.473, 24.211], [0.493, 0.833, 20.972], [4.448, 7.476, 19.272], [9.51, 2.48, 22.821], [8.147, 4.229, 20.189], [6.813, 3.182, 16.736], [3.011, 4.144, 20.272], [9.181, 7.732, 24.632], [6.788, 5.979, 22.628], [5.616, 6.838, 15.73], [5.554, 4.421, 21.078], [6.785, 9.482, 22.623], [1.763, 5.854, 20.456], [4.376, 0.697, 18.462], [10.268, 9.434, 19.224], [6.956, 9.71, 18.711], [6.789, 2.489, 22.626], [10.13, 6.119, 15.544], [7.031, 5.78, 20.563], [1.537, 5.976, 22.628], [2.787, 2.476, 24.214], [6.741, 7.733, 24.581], [7.287, 9.38, 20.587], [5.602, 5.792, 19.046], [8.036, 9.479, 24.206], [4.257, 9.475, 22.821], [0.123, 0.73, 23.106], [8.037, 2.478, 24.21], [7.442, 8.114, 15.504], [8.037, 5.979, 24.213], [2.785, 5.974, 24.216], [0.122, 7.729, 23.107], [3.93, 7.726, 24.638], [0.116, 4.108, 15.37], [3.935, 4.224, 24.64], [3.378, 9.38, 19.648], [5.371, 7.726, 23.11], [0.5, 7.805, 20.943], [4.259, 5.977, 22.827], [5.0, 2.158, 17.21], [1.488, 7.726, 24.583], [0.126, 4.23, 23.111], [3.175, 7.184, 20.742], [1.382, 9.626, 20.529], [9.181, 0.727, 24.632], [9.508, 9.48, 22.815], [3.945, 3.99, 17.767], [3.929, 0.721, 24.634], [1.539, 2.486, 22.627], [2.999, 1.004, 20.605], [0.492, 4.199, 21.013], [0.24, 6.115, 19.13], [6.852, 9.628, 16.785], [5.376, 4.229, 23.114], [2.929, 6.295, 18.453], [1.6, 2.643, 20.53], [5.346, 0.205, 20.765], [4.262, 2.479, 22.827], [1.535, 9.477, 22.624], [9.185, 4.227, 24.634], [5.371, 0.727, 23.108], [8.295, 7.548, 20.245], [9.47, 8.086, 15.594], [1.492, 4.229, 24.589], [5.772, 7.809, 20.837], [9.509, 5.979, 22.824], [9.04, 4.487, 17.237], [7.057, 5.483, 15.969], [4.115, 0.255, 19.867], [10.285, 5.861, 17.437], [9.902, 8.366, 13.408], [1.547, 2.497, 18.536], [1.377, 4.943, 16.951], [1.303, 10.076, 12.92], [9.817, 0.163, 17.954], [1.592, 1.75, 17.182], [0.526, 2.366, 16.265], [5.318, 8.139, 17.234], [1.066, 0.34, 17.506], [5.79, 2.717, 19.076], [0.011, 2.934, 13.5], [1.943, 4.095, 14.492], [8.585, 3.714, 14.997], [9.846, 7.678, 19.386], [7.832, 4.186, 16.247], [4.717, 4.176, 19.516], [0.888, 8.692, 13.548], [9.516, 7.474, 17.563], [1.081, 8.691, 15.054], [8.952, 9.891, 16.603]]}, "structure_after_r2SCAN": {"cell_angstrom": [10.5, 10.5, 30.0], "elements": "O O Si O O Si O Si Si O O O Si O O O O O O O O O O Si O O O O O Si Si O Si Si O O O O Si O O O O Si Si O Si Si Si O O Si Si O Si O O O Si O O O Si O Si O O Si O O O Si O O Hf O O O Hf O Hf O O O O O O Hf O O Hf O O O O O Hf O Hf O Hf O Hf O Hf Hf O Hf Hf Hf O Hf O O Hf O O Hf O Hf O Hf O O O O O O O O Hf Hf O Hf O O O O Hf O Hf O O O O O P Al O O O O Al P O O O O O O O Al P Al P O O O", "tags": "101110010000011110111100011001100101111000100010100000101101001000011010121221211211122112111121122211222212222121212122112212211112111222211212111111111111111111111111", "positions_angstrom": [[6.844, 7.618, 11.645], [4.267, 9.809, 8.968], [1.714, 1.029, 11.868], [9.753, 2.024, 18.967], [2.434, 2.28, 12.605], [1.011, 0.326, 6.921], [6.202, 9.382, 7.048], [7.594, 0.203, 12.112], [4.406, 6.244, 7.389], [1.91, 1.123, 5.819], [3.037, 5.492, 7.78], [6.726, 3.792, 5.36], [10.164, 8.204, 6.808], [1.128, 6.462, 10.054], [8.662, 0.978, 13.082], [2.55, 0.672, 10.55], [8.691, 3.206, 11.704], [7.624, 4.59, 7.778], [2.484, 8.622, 10.407], [6.449, 9.899, 12.909], [3.867, 2.247, 17.118], [0.198, 1.449, 11.481], [8.337, 10.475, 8.038], [10.288, 6.881, 9.349], [7.386, 8.302, 9.087], [2.168, 4.069, 9.582], [8.382, 9.656, 11.141], [5.408, 3.419, 7.642], [9.9, 5.67, 8.344], [3.029, 7.743, 11.674], [5.927, 8.346, 12.792], [10.489, 1.35, 7.626], [3.357, 1.663, 6.346], [1.967, 5.257, 10.671], [8.288, 2.269, 6.706], [1.151, 4.514, 11.828], [3.199, 6.148, 11.298], [4.706, 6.293, 16.444], [7.949, 8.18, 10.607], [9.252, 4.658, 5.856], [2.946, 2.609, 7.627], [0.332, 9.541, 6.195], [4.405, 8.354, 12.222], [2.288, 4.052, 7.955], [7.985, 3.82, 6.388], [8.599, 2.178, 9.342], [7.665, 2.655, 10.568], [4.647, 9.438, 7.427], [2.751, 9.957, 9.507], [0.233, 6.815, 6.173], [1.908, 10.267, 8.145], [6.268, 4.406, 8.631], [8.918, 1.454, 7.944], [4.84, 5.424, 6.024], [1.527, 3.549, 13.049], [10.433, 8.205, 8.422], [1.913, 7.868, 12.907], [6.589, 3.774, 10.076], [7.622, 9.087, 7.701], [9.203, 7.164, 10.512], [4.16, 0.255, 6.574], [5.475, 5.844, 8.598], [9.632, 2.154, 12.515], [4.175, 7.852, 7.18], [10.364, 5.351, 6.811], [8.543, 8.26, 6.648], [1.026, 4.237, 6.954], [3.862, 5.705, 17.683], [6.008, 7.662, 14.242], [4.233, 2.712, 5.43], [6.899, 1.367, 11.192], [5.255, 3.833, 6.045], [8.989, 1.106, 21.346], [7.676, 1.168, 25.064], [8.598, 2.784, 20.345], [7.679, 4.667, 25.074], [2.425, 1.166, 25.065], [6.71, 1.215, 16.568], [3.72, 9.908, 24.696], [1.629, 1.191, 21.423], [5.304, 8.02, 19.725], [10.446, 2.915, 23.305], [9.03, 4.708, 20.67], [7.674, 3.68, 17.188], [3.879, 4.702, 20.734], [10.118, 8.167, 25.117], [7.724, 6.414, 23.113], [6.386, 7.322, 16.142], [6.446, 4.862, 21.552], [7.721, 9.917, 23.107], [2.605, 6.328, 20.925], [5.581, 1.053, 18.864], [11.225, 9.843, 19.656], [7.808, 10.039, 19.2], [7.725, 2.924, 23.111], [10.934, 6.634, 16.021], [7.89, 6.244, 21.043], [2.473, 6.412, 23.113], [3.723, 2.911, 24.699], [7.677, 8.168, 25.066], [8.181, 9.84, 21.082], [6.412, 6.305, 19.553], [8.972, 9.914, 24.691], [5.193, 9.91, 23.305], [1.059, 1.165, 23.591], [8.973, 2.913, 24.695], [8.103, 8.64, 15.976], [8.973, 6.414, 24.698], [3.722, 6.409, 24.7], [1.058, 8.164, 23.592], [4.866, 8.161, 25.123], [0.926, 4.655, 15.755], [4.871, 4.66, 25.125], [4.302, 10.063, 20.191], [6.307, 8.162, 23.595], [1.268, 8.206, 21.459], [5.195, 6.412, 23.312], [5.904, 2.649, 17.672], [2.425, 8.161, 25.068], [1.062, 4.665, 23.595], [3.832, 7.919, 21.117], [2.342, 9.876, 21.019], [10.117, 1.162, 25.116], [10.444, 9.916, 23.3], [4.798, 4.462, 18.262], [4.865, 1.156, 25.118], [2.475, 2.921, 23.112], [4.258, 1.938, 20.889], [1.402, 4.653, 21.49], [1.139, 6.611, 19.544], [7.57, 10.132, 17.279], [6.312, 4.664, 23.599], [3.803, 6.786, 18.911], [2.525, 3.09, 20.993], [6.343, 0.708, 21.277], [5.198, 2.914, 23.312], [2.471, 9.912, 23.109], [10.121, 4.662, 25.119], [6.307, 1.162, 23.593], [9.151, 7.987, 20.74], [10.153, 8.581, 16.071], [2.428, 4.664, 25.073], [6.599, 8.263, 21.331], [10.445, 6.414, 23.309], [9.809, 5.044, 17.762], [7.839, 6.002, 16.448], [5.164, 0.874, 20.31], [11.097, 6.353, 17.881], [10.192, 8.743, 13.8], [2.322, 2.986, 18.98], [2.248, 5.448, 17.301], [1.604, 10.288, 12.931], [10.65, 0.602, 18.441], [2.424, 2.254, 17.622], [1.502, 2.945, 16.601], [6.028, 8.633, 17.665], [1.836, 0.856, 17.844], [6.69, 3.211, 19.539], [0.101, 2.902, 13.588], [2.118, 4.466, 14.219], [9.429, 4.302, 15.48], [10.675, 8.125, 19.839], [8.659, 4.733, 16.742], [5.583, 4.65, 19.998], [1.188, 9.002, 13.731], [10.27, 7.936, 18.036], [1.604, 9.128, 15.194], [9.712, 10.347, 17.1]]}, "run_times": ["melt and quench of 2 cells with the learned potential PET-MAD, 64 runs (168 atoms): 2,604 to 7,128 s each on 4 vCPUs (AMD EPYC, Intel Xeon).", "r²SCAN relaxation, 127 runs (168 atoms): 114 to 1,436 s each on 16 vCPUs (AMD EPYC, Intel Xeon).", "HSE06 single point, 4 runs (168 atoms): 409 to 771 s each on 16 vCPUs (AMD EPYC, Intel Xeon)."]}